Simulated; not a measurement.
{"formula": "MgZnS2", "space_group": "Pna2_1", "property": "shifts of the vibrations at Γ with pressure", "method": {"name": "harmonic modes at Γ, from force constants by perturbation theory in r²SCAN, in cells with 2% less and more volume, with the shape and atoms relaxed", "program": "The DFT code, with our own scripts for the modes and their slopes", "known_error": "In our tests on 14 insulators without moments, half of 62 measured slopes, all under 10 cm⁻¹ per GPa, were met within 0.4, and nine in ten within 1.1."}, "notes": ["A Grüneisen parameter is −d ln ν/d ln V, and a slope is that times the frequency over the bulk modulus, both at zero pressure and 0 K.", "In our tests, two codes' Grüneisen parameters differed by up to 0.15 for lines above 170 cm⁻¹, and mostly by up to 0.4 for those from 90 to 150, and none under 90 was compared. For a line near 90 cm⁻¹ that pressure softens fast, they were −5.9 and −4.4.", "Polar modes are taken at their transverse frequencies.", "The remaining notes are on the crystal's structure and ground state.", "The gap in r²SCAN is typically 20 to 30% too narrow, by our tests."], "values": {"highest_mode_slope_cm-1_per_GPa": 7.6, "highest_mode_gruneisen_parameter": 1.42, "least_gruneisen_parameter_of_modes_from_50_cm-1": -1.4, "modes": [{"frequency_cm-1": 75, "symmetry": "B1", "allowed_in": "Raman and infrared", "gruneisen_parameter": -1.4, "slope_cm-1_per_GPa": -1.5, "kinetic_energy_and_motion": "Zn 53%, S 33%"}, {"frequency_cm-1": 76, "symmetry": "A1", "allowed_in": "Raman and infrared", "gruneisen_parameter": -1.2, "slope_cm-1_per_GPa": -1.3, "kinetic_energy_and_motion": "Zn 61%, S 30%"}, {"frequency_cm-1": 77, "symmetry": "A2", "allowed_in": "Raman", "gruneisen_parameter": -1.3, "slope_cm-1_per_GPa": -1.4, "kinetic_energy_and_motion": "Zn 53%, S 34%"}, {"frequency_cm-1": 92, "symmetry": "A2", "allowed_in": "Raman", "gruneisen_parameter": -0.2, "slope_cm-1_per_GPa": -0.3, "kinetic_energy_and_motion": "Zn 79%, S 20%"}, {"frequency_cm-1": 103, "symmetry": "A1", "allowed_in": "Raman and infrared", "gruneisen_parameter": -0.8, "slope_cm-1_per_GPa": -1.1, "kinetic_energy_and_motion": "Zn 69%, S 21%"}, {"frequency_cm-1": 106, "symmetry": "B1", "allowed_in": "Raman and infrared", "gruneisen_parameter": -0.1, "slope_cm-1_per_GPa": -0.2, "kinetic_energy_and_motion": "Zn 58%, S 27%, Mg 15%"}, {"frequency_cm-1": 108, "symmetry": "B2", "allowed_in": "Raman and infrared", "gruneisen_parameter": 0.0, "slope_cm-1_per_GPa": 0.0, "kinetic_energy_and_motion": "Zn 65%, S 24%"}, {"frequency_cm-1": 116, "symmetry": "A1", "allowed_in": "Raman and infrared", "gruneisen_parameter": -0.6, "slope_cm-1_per_GPa": -1.0, "kinetic_energy_and_motion": "S 45%, Mg 39%, Zn 16%"}, {"frequency_cm-1": 121, "symmetry": "B2", "allowed_in": "Raman and infrared", "gruneisen_parameter": 0.1, "slope_cm-1_per_GPa": 0.1, "kinetic_energy_and_motion": "Zn 77%, S 15%"}, {"frequency_cm-1": 126, "symmetry": "A2", "allowed_in": "Raman", "gruneisen_parameter": -0.3, "slope_cm-1_per_GPa": -0.6, "kinetic_energy_and_motion": "S 39%, Mg 37%, Zn 24%"}, {"frequency_cm-1": 133, "symmetry": "A2", "allowed_in": "Raman", "gruneisen_parameter": -0.1, "slope_cm-1_per_GPa": -0.2, "kinetic_energy_and_motion": "Zn 46%, S 28%, Mg 26%"}, {"frequency_cm-1": 135, "symmetry": "B1", "allowed_in": "Raman and infrared", "gruneisen_parameter": -0.3, "slope_cm-1_per_GPa": -0.5, "kinetic_energy_and_motion": "Zn 38%, S 32%, Mg 30%"}, {"frequency_cm-1": 141, "symmetry": "A1", "allowed_in": "Raman and infrared", "gruneisen_parameter": -0.4, "slope_cm-1_per_GPa": -0.8, "kinetic_energy_and_motion": "S 36%, Mg 34%, Zn 29%"}, {"frequency_cm-1": 156, "symmetry": "B2", "allowed_in": "Raman and infrared", "gruneisen_parameter": -0.4, "slope_cm-1_per_GPa": -1.0, "kinetic_energy_and_motion": "Mg 40%, S 39%, Zn 21%"}, {"frequency_cm-1": 186, "symmetry": "A2", "allowed_in": "Raman", "gruneisen_parameter": 0.85, "slope_cm-1_per_GPa": 2.3, "kinetic_energy_and_motion": "S 41%, Zn 34%, Mg 24%"}, {"frequency_cm-1": 189, "symmetry": "B1", "allowed_in": "Raman and infrared", "gruneisen_parameter": 0.95, "slope_cm-1_per_GPa": 2.6, "kinetic_energy_and_motion": "S 43%, Zn 35%, Mg 22%"}, {"frequency_cm-1": 223, "symmetry": "A2", "allowed_in": "Raman", "gruneisen_parameter": 0.68, "slope_cm-1_per_GPa": 2.2, "kinetic_energy_and_motion": "S 53%, Mg 31%, Zn 16%"}, {"frequency_cm-1": 229, "symmetry": "A1", "allowed_in": "Raman and infrared", "gruneisen_parameter": 1.15, "slope_cm-1_per_GPa": 3.9, "kinetic_energy_and_motion": "Zn 45%, S 29%, Mg 26%; stretches Zn–S"}, {"frequency_cm-1": 231, "symmetry": "B2", "allowed_in": "Raman and infrared", "gruneisen_parameter": 1.17, "slope_cm-1_per_GPa": 4.0, "kinetic_energy_and_motion": "Zn 43%, Mg 32%, S 25%; stretches Zn–S"}, {"frequency_cm-1": 236, "symmetry": "B1", "allowed_in": "Raman and infrared", "gruneisen_parameter": 0.77, "slope_cm-1_per_GPa": 2.7, "kinetic_energy_and_motion": "S 38%, Zn 34%, Mg 28%"}, {"frequency_cm-1": 245, "symmetry": "B2", "allowed_in": "Raman and infrared", "gruneisen_parameter": 1.17, "slope_cm-1_per_GPa": 4.2, "kinetic_energy_and_motion": "Mg 35%, Zn 33%, S 32%; stretches Zn–S"}, {"frequency_cm-1": 271, "symmetry": "B2", "allowed_in": "Raman and infrared", "gruneisen_parameter": 1.24, "slope_cm-1_per_GPa": 4.9, "kinetic_energy_and_motion": "S 97%; stretches Mg–S"}, {"frequency_cm-1": 279, "symmetry": "A1", "allowed_in": "Raman and infrared", "gruneisen_parameter": 1.62, "slope_cm-1_per_GPa": 6.6, "kinetic_energy_and_motion": "S 88%; stretches Zn–S"}, {"frequency_cm-1": 283, "symmetry": "A2", "allowed_in": "Raman", "gruneisen_parameter": 1.6, "slope_cm-1_per_GPa": 6.7, "kinetic_energy_and_motion": "S 80%, Zn 20%; stretches Zn–S"}, {"frequency_cm-1": 289, "symmetry": "B1", "allowed_in": "Raman and infrared", "gruneisen_parameter": 1.64, "slope_cm-1_per_GPa": 6.9, "kinetic_energy_and_motion": "S 79%, Zn 18%; stretches Zn–S"}, {"frequency_cm-1": 289, "symmetry": "A1", "allowed_in": "Raman and infrared", "gruneisen_parameter": 1.53, "slope_cm-1_per_GPa": 6.5, "kinetic_energy_and_motion": "S 89%; stretches Zn–S"}, {"frequency_cm-1": 292, "symmetry": "B1", "allowed_in": "Raman and infrared", "gruneisen_parameter": 1.55, "slope_cm-1_per_GPa": 6.6, "kinetic_energy_and_motion": "S 71%, Zn 16%; stretches Zn–S"}, {"frequency_cm-1": 294, "symmetry": "A1", "allowed_in": "Raman and infrared", "gruneisen_parameter": 1.6, "slope_cm-1_per_GPa": 6.9, "kinetic_energy_and_motion": "S 70%, Zn 16%; stretches Zn–S"}, {"frequency_cm-1": 296, "symmetry": "A2", "allowed_in": "Raman", "gruneisen_parameter": 1.76, "slope_cm-1_per_GPa": 7.6, "kinetic_energy_and_motion": "S 74%, Zn 16%; stretches Zn–S"}, {"frequency_cm-1": 299, "symmetry": "B2", "allowed_in": "Raman and infrared", "gruneisen_parameter": 1.55, "slope_cm-1_per_GPa": 6.8, "kinetic_energy_and_motion": "S 77%; stretches Zn–S"}, {"frequency_cm-1": 304, "symmetry": "A2", "allowed_in": "Raman", "gruneisen_parameter": 1.5, "slope_cm-1_per_GPa": 6.7, "kinetic_energy_and_motion": "S 82%; stretches Zn–S"}, {"frequency_cm-1": 308, "symmetry": "B2", "allowed_in": "Raman and infrared", "gruneisen_parameter": 1.26, "slope_cm-1_per_GPa": 5.7, "kinetic_energy_and_motion": "S 95%; stretches Zn–S"}, {"frequency_cm-1": 316, "symmetry": "B1", "allowed_in": "Raman and infrared", "gruneisen_parameter": 1.28, "slope_cm-1_per_GPa": 5.9, "kinetic_energy_and_motion": "S 93%; stretches Zn–S"}, {"frequency_cm-1": 332, "symmetry": "A1", "allowed_in": "Raman and infrared", "gruneisen_parameter": 1.75, "slope_cm-1_per_GPa": 8.5, "kinetic_energy_and_motion": "Mg 51%, S 48%; stretches Mg–S"}, {"frequency_cm-1": 337, "symmetry": "B1", "allowed_in": "Raman and infrared", "gruneisen_parameter": 1.81, "slope_cm-1_per_GPa": 8.9, "kinetic_energy_and_motion": "Mg 59%, S 41%; stretches Mg–S"}, {"frequency_cm-1": 337, "symmetry": "A2", "allowed_in": "Raman", "gruneisen_parameter": 1.84, "slope_cm-1_per_GPa": 9.1, "kinetic_energy_and_motion": "S 53%, Mg 47%; stretches Mg–S"}, {"frequency_cm-1": 338, "symmetry": "B2", "allowed_in": "Raman and infrared", "gruneisen_parameter": 1.68, "slope_cm-1_per_GPa": 8.3, "kinetic_energy_and_motion": "S 53%, Mg 45%; stretches Mg–S"}, {"frequency_cm-1": 339, "symmetry": "A1", "allowed_in": "Raman and infrared", "gruneisen_parameter": 1.89, "slope_cm-1_per_GPa": 9.4, "kinetic_energy_and_motion": "S 53%, Mg 47%; stretches Mg–S"}, {"frequency_cm-1": 347, "symmetry": "B1", "allowed_in": "Raman and infrared", "gruneisen_parameter": 1.71, "slope_cm-1_per_GPa": 8.7, "kinetic_energy_and_motion": "Mg 54%, S 46%; stretches Mg–S"}, {"frequency_cm-1": 347, "symmetry": "A2", "allowed_in": "Raman", "gruneisen_parameter": 1.66, "slope_cm-1_per_GPa": 8.4, "kinetic_energy_and_motion": "Mg 54%, S 46%; stretches Mg–S"}, {"frequency_cm-1": 347, "symmetry": "B2", "allowed_in": "Raman and infrared", "gruneisen_parameter": 1.67, "slope_cm-1_per_GPa": 8.5, "kinetic_energy_and_motion": "S 54%, Mg 46%; stretches Mg–S"}, {"frequency_cm-1": 349, "symmetry": "A1", "allowed_in": "Raman and infrared", "gruneisen_parameter": 1.72, "slope_cm-1_per_GPa": 8.8, "kinetic_energy_and_motion": "Mg 51%, S 48%; stretches Mg–S"}, {"frequency_cm-1": 351, "symmetry": "B2", "allowed_in": "Raman and infrared", "gruneisen_parameter": 1.77, "slope_cm-1_per_GPa": 9.1, "kinetic_energy_and_motion": "Mg 53%, S 47%; stretches Mg–S"}, {"frequency_cm-1": 358, "symmetry": "B1", "allowed_in": "Raman and infrared", "gruneisen_parameter": 1.5, "slope_cm-1_per_GPa": 7.9, "kinetic_energy_and_motion": "S 55%, Mg 44%; stretches Mg–S"}, {"frequency_cm-1": 363, "symmetry": "A2", "allowed_in": "Raman", "gruneisen_parameter": 1.42, "slope_cm-1_per_GPa": 7.6, "kinetic_energy_and_motion": "Mg 50%, S 49%; stretches Mg–S"}], "bulk_modulus_GPa": 68, "percent_change_of_axes_for_1_percent_of_volume": {"a": 0.33, "b": 0.34, "c": 0.33}}, "structure": {"cell": {"a": 6.774, "b": 7.842, "c": 6.363}, "sites": [["Mg", "4a", 0.0871, 0.1236, 0], ["Zn", "4a", 0.0802, 0.6258, 0.0021], ["S", "4a", 0.0743, 0.6183, 0.3703], ["S", "4a", 0.091, 0.1321, 0.3857]], "relaxed_in": "r²SCAN", "starting_structure": "a calculated one from the Alexandria database"}, "ground_state": {"method": "r²SCAN", "program": "dft", "energy_above_hull_meV_per_atom": 23, "magnetic_order": "none"}, "notes_on_the_results": {"notes": ["A separate calculation of its harmonic spectrum, by frozen waves, found no imaginary mode at its own wavevectors."]}, "run_times": {"this_property": ["r²SCAN relaxation in a fixed cell, 6 runs (16 atoms, 120 k-points): from 15 s (2 steps) to 53 s (1 step) on 16 vCPUs (AMD EPYC), summing to 3.2 min.", "r²SCAN DFPT Γ-point phonons with their ground state, 3 runs (16 atoms, 36 k-points): 28 to 62 s each on 16 vCPUs, summing to 2.2 min.", "Together these used 86 vCPU-minutes."]}}